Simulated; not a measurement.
{"formula": "Rb2SrZn2S4", "space_group": "C2/m", "property": "electric field gradients and quadrupole couplings", "method": {"name": "r²SCAN+rVV10", "program": "dft", "known_error": "In our tests on 74 crystals, 83 quadrupole couplings of various elements lay typically 10% from the measured ones, and within 25% four times in five, though small ones can be far off."}, "notes": ["The gradients are for atoms at rest. Vzz is the tensor's principal value of largest size. A coupling is the size of eQVzz/h, for the isotope's tabulated quadrupole moment Q (Stone, IAEA, INDC(NDS)-0833, 2021). A site's number counts its element's sites in the structure's order.", "The remaining notes are on the crystal's structure and ground state.", "The gap in r²SCAN+rVV10 is typically 20 to 30% too narrow, by our tests."], "structure": {"cell": {"a": 15.666, "b": 4.047, "c": 7.878, "beta": 110.77}, "sites": [["Rb", "4i", 0.1268, 0, 0.5431], ["Sr", "2a", 0, 0, 0], ["Zn", "4i", 0.3274, 0, 0.0293], ["S", "4i", 0.2086, 0, 0.1576], ["S", "4i", 0.4705, 0, 0.2397]], "relaxed_in": "r²SCAN+rVV10", "starting_structure": "a calculated one from the Alexandria database"}, "values": {"sites": {"Rb": {"Vzz_1e21_V_per_m2": -1.36, "asymmetry": 0.14, "isotope": "87Rb", "quadrupole_coupling_size_MHz": 4.38, "highest_NQR_line_MHz": 2.2}, "Sr": {"Vzz_1e21_V_per_m2": 8.3, "asymmetry": 0.16, "isotope": "87Sr", "quadrupole_coupling_size_MHz": 61.2, "highest_NQR_line_MHz": 10.2}, "Zn": {"Vzz_1e21_V_per_m2": -4.43, "asymmetry": 0.21, "Vzz_axis": "towards a neighbouring S", "isotope": "67Zn", "quadrupole_coupling_size_MHz": 13.1, "highest_NQR_line_MHz": 3.88}, "S1": {"Vzz_1e21_V_per_m2": -4.7, "asymmetry": 0.72, "isotope": "33S", "quadrupole_coupling_size_MHz": 7.89, "highest_NQR_line_MHz": 4.27}, "S2": {"Vzz_1e21_V_per_m2": 9.0, "asymmetry": 0.14, "isotope": "33S", "quadrupole_coupling_size_MHz": 15.1, "highest_NQR_line_MHz": 7.58}}}, "ground_state": {"method": "r²SCAN+rVV10", "program": "dft", "energy_above_hull_meV_per_atom": 22, "magnetic_order": "none"}, "run_times": {"this_property": ["r²SCAN+rVV10 single point with electric field gradients (9 atoms, 200 k-points): 8 s on 16 vCPUs (Intel Xeon)."]}}